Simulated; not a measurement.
{"material": "amorphous Sc₀.₇Si₀.₃O₁.₆₅ on Ge", "family": "amorphous insulators on silicon, germanium and other cubic channels", "design": {"channel": "Ge", "host": "Sc", "guest": "Si", "share": 0.3, "nitrogen": 0}, "what": "one periodic stack of amorphous Sc₀.₇Si₀.₃O₁.₆₅ and Ge(001), with two interfaces", "formula": "Sc36Ge88O100Si15", "method": "A stack is periodic, with two abrupt interfaces on Ge(001), and has no native oxide, interlayer, hydrogen or fixed charge. The insulator has just enough extra anions to take the electrons of the faces' cut bonds. The insulator was melted and quenched between the faces by the learned potential PET-MAD, with every mass set to 25 u, under restraints that keep the channel whole, its back bonds free of anions, the anions apart and the film unpolarised. Then r²SCAN relaxed it for up to about eight steps at one k-point, with the channel's inner planes held, and lined up the two sides by the potentials at their atoms. The insulator's edges are medians over 6 cells of the glass alone, which PET-MAD quenched and r²SCAN relaxed. They are from PBE0 with 1/ε∞ of exact exchange, in one snapshot of PET-MAD's zero-point and 300 K vibrations. The channel's edges are HSE06's at r²SCAN's lattice, with the valence edge raised as spin–orbit coupling raises r²SCAN's. The code is our DFT code, but for the channel's lattice and spin–orbit shift and the glass's ε∞, which are VASP's.", "check_against_measurements": {"summary": "This method failed its check, against internal photoemission from one group on 12 channels and photoemission from seven groups on silicon. Between channels, a change in the insulator's conduction edge over the channel's valence edge was 0.68 eV off (root mean square), where 0.5 was allowed and predicting no change gives 0.70. A change of insulator was 0.69 eV off for electrons, against 0.64, and 0.87 for holes, against 0.92. Without silica, both were about twice as far off as predicting no change. Against internal photoemission, the conduction edges of insulators other than silica lay 0.5 eV too low on silicon, on average, and 0.5 eV too high on germanium. Barriers for holes were 0.7 eV too high on average, and Al₂O₃'s and HfO₂'s on silicon 0.9 to 2.3 eV too high. Nine of the alloy channels weren't compared, SiGe among them. The channel's gap, which the barrier for electrons subtracts, is unchecked, as are the density, the permittivity and the bonds.", "properties": {}}, "caveats": ["The potential feels no long-range field, and it sets where the ions near the interface end up, and so the interface's dipole. Melting eight pairs again in r²SCAN moved their mean barriers by up to 0.7 eV, and the standard errors leave that out.", "A stack has a gap if r²SCAN gives it over 0.3 eV at its one k-point. The others are averaged in, and the mean is unsound if they are the majority.", "By our own rule, a cell is partly crystallised if its cations' strongest Bragg peak is over half a perfect crystal's. Glassy ones have 0.15 to 0.4 of it, and some lie between.", "The hybrid's gaps of these glasses can miss those of real films by about 2 eV either way. Silica's is 9.9 eV against a measured 8.9 (Afanas'ev and Stesmans, 2000)."], "this_stack": {"electron_barrier_ev": 3.044, "hole_barrier_ev": 3.177, "r2scan_gap_at_one_k_point_ev": 0.906}, "mean_of_all_stacks": {"electron_barrier_ev": 3.12, "hole_barrier_ev": 3.101, "percent_with_a_gap": 80.0}, "partly_crystallised": false, "strongest_bragg_peak_of_the_cations": 0.169, "mean_atom_of_the_channel_faces": {"bonds_to_insulator_anions": 2.0, "bonds_to_insulator_cations": 0.0, "bonds_along_the_face": 0.0, "share_with_under_four_bonds": 0.0}, "largest_force_left_ev_angstrom": 0.054, "quench_ps": 13.8, "structure_from_learned_potential": {"lattice_angstrom": [[11.361, 0.0, 0.0], [0.0, 11.361, 0.0], [0.0, 0.0, 32.461]], "sites_fractional": [["Ge", 0.0236, 0.0092, 0.4337], ["Ge", 0.2327, 0.2063, 0.4378], ["Ge", 0.9753, 0.4854, 0.4367], ["Ge", 0.2654, 0.7778, 0.4382], ["Ge", 0.4822, 0.9816, 0.4445], ["Ge", 0.7617, 0.2818, 0.4348], ["Ge", 0.5242, 0.5073, 0.4388], ["Ge", 0.7394, 0.7191, 0.4396], ["Ge", 0.1282, 0.3689, 0.3995], ["Ge", 0.3801, 0.1146, 0.393], ["Ge", 0.1374, 0.8811, 0.389], ["Ge", 0.3782, 0.6271, 0.3993], ["Ge", 0.6259, 0.3805, 0.3889], ["Ge", 0.8797, 0.1322, 0.3968], ["Ge", 0.6275, 0.8742, 0.4005], ["Ge", 0.8764, 0.6249, 0.3898], ["Ge", 0.0026, 0.2528, 0.3514], ["Ge", 0.2565, 0.0032, 0.3467], ["Ge", 0.0041, 0.7537, 0.3497], ["Ge", 0.2519, 0.5003, 0.3544], ["Ge", 0.4993, 0.2487, 0.3502], ["Ge", 0.7515, 0.0018, 0.3542], ["Ge", 0.5018, 0.7511, 0.3531], ["Ge", 0.7512, 0.5032, 0.3471], ["Ge", 0.125, 0.125, 0.3062], ["Ge", 0.375, 0.375, 0.3062], ["Ge", 0.125, 0.625, 0.3062], ["Ge", 0.375, 0.875, 0.3062], ["Ge", 0.625, 0.125, 0.3062], ["Ge", 0.875, 0.375, 0.3062], ["Ge", 0.625, 0.625, 0.3062], ["Ge", 0.875, 0.875, 0.3062], ["Ge", 0.0, 0.0, 0.2625], ["Ge", 0.25, 0.25, 0.2625], ["Ge", 0.0, 0.5, 0.2625], ["Ge", 0.25, 0.75, 0.2625], ["Ge", 0.5, 0.0, 0.2625], ["Ge", 0.75, 0.25, 0.2625], ["Ge", 0.5, 0.5, 0.2625], ["Ge", 0.75, 0.75, 0.2625], ["Ge", 0.125, 0.375, 0.2187], ["Ge", 0.375, 0.125, 0.2187], ["Ge", 0.125, 0.875, 0.2187], ["Ge", 0.375, 0.625, 0.2187], ["Ge", 0.625, 0.375, 0.2187], ["Ge", 0.875, 0.125, 0.2187], ["Ge", 0.625, 0.875, 0.2187], ["Ge", 0.875, 0.625, 0.2187], ["Ge", 0.0, 0.25, 0.175], ["Ge", 0.25, 0.0, 0.175], ["Ge", 0.0, 0.75, 0.175], ["Ge", 0.25, 0.5, 0.175], ["Ge", 0.5, 0.25, 0.175], ["Ge", 0.75, 0.0, 0.175], ["Ge", 0.5, 0.75, 0.175], ["Ge", 0.75, 0.5, 0.175], ["Ge", 0.125, 0.125, 0.1312], ["Ge", 0.375, 0.375, 0.1312], ["Ge", 0.125, 0.625, 0.1312], ["Ge", 0.375, 0.875, 0.1312], ["Ge", 0.625, 0.125, 0.1312], ["Ge", 0.875, 0.375, 0.1312], ["Ge", 0.625, 0.625, 0.1312], ["Ge", 0.875, 0.875, 0.1312], ["Ge", 0.0055, 0.9956, 0.0855], ["Ge", 0.253, 0.2505, 0.0859], ["Ge", 0.0026, 0.4983, 0.0869], ["Ge", 0.2538, 0.7548, 0.0837], ["Ge", 0.5035, 0.9956, 0.0893], ["Ge", 0.7511, 0.251, 0.089], ["Ge", 0.5011, 0.5035, 0.083], ["Ge", 0.7532, 0.7458, 0.0842], ["Ge", 0.1275, 0.3763, 0.0421], ["Ge", 0.3947, 0.1303, 0.0467], ["Ge", 0.141, 0.8904, 0.0367], ["Ge", 0.3826, 0.6381, 0.036], ["Ge", 0.6408, 0.3776, 0.0426], ["Ge", 0.8758, 0.126, 0.047], ["Ge", 0.62, 0.8729, 0.0429], ["Ge", 0.8916, 0.6262, 0.0399], ["Ge", 0.986, 0.2556, 0.001], ["Ge", 0.2878, 0.0211, 0.9952], ["Ge", 0.043, 0.7305, 0.9949], ["Ge", 0.2438, 0.5119, 0.9981], ["Ge", 0.5471, 0.2224, 0.0017], ["Ge", 0.7414, 0.0095, 0.0055], ["Ge", 0.482, 0.7967, 0.9873], ["Ge", 0.7887, 0.4751, 0.9978], ["O", 0.962, 0.7291, 0.8668], ["O", 0.6444, 0.1106, 0.9792], ["O", 0.4037, 0.2136, 0.7697], ["Sc", 0.8009, 0.6941, 0.8495], ["Sc", 0.2577, 0.6515, 0.7169], ["O", 0.4772, 0.4313, 0.4836], ["Sc", 0.137, 0.0004, 0.8338], ["Sc", 0.4979, 0.4593, 0.5505], ["O", 0.9398, 0.8645, 0.6944], ["Sc", 0.8449, 0.7704, 0.5982], ["O", 0.3377, 0.0286, 0.5539], ["Si", 0.8959, 0.3472, 0.6665], ["O", 0.3801, 0.9555, 0.6465], ["O", 0.405, 0.3442, 0.6669], ["Sc", 0.584, 0.1741, 0.9044], ["Si", 0.9705, 0.7275, 0.6906], ["O", 0.3761, 0.8737, 0.4593], ["O", 0.0333, 0.8888, 0.8], ["Sc", 0.2674, 0.6791, 0.5939], ["O", 0.647, 0.5958, 0.4567], ["O", 0.6782, 0.4664, 0.5384], ["O", 0.3661, 0.8965, 0.9758], ["O", 0.7055, 0.9868, 0.761], ["Sc", 0.9605, 0.4374, 0.7959], ["O", 0.4287, 0.5597, 0.7125], ["Si", 0.4002, 0.9285, 0.6943], ["O", 0.0545, 0.5768, 0.7911], ["O", 0.2113, 0.0872, 0.7832], ["Sc", 0.135, 0.2223, 0.6456], ["Sc", 0.2205, 0.5158, 0.8083], ["Si", 0.0279, 0.1266, 0.9137], ["O", 0.8097, 0.9182, 0.97], ["O", 0.7361, 0.8663, 0.6259], ["O", 0.8897, 0.3599, 0.9755], ["Sc", 0.5305, 0.7275, 0.7118], ["Sc", 0.5186, 0.5415, 0.7716], ["O", 0.5465, 0.1066, 0.6066], ["O", 0.3223, 0.2103, 0.4821], ["Si", 0.0567, 0.9044, 0.5757], ["O", 0.7829, 0.9955, 0.8373], ["O", 0.3807, 0.4379, 0.7913], ["O", 0.0417, 0.1615, 0.9618], ["Si", 0.5519, 0.7221, 0.5997], ["O", 0.1735, 0.7409, 0.4784], ["Sc", 0.2523, 0.0047, 0.6111], ["Sc", 0.4316, 0.5171, 0.6482], ["O", 0.9597, 0.9009, 0.4634], ["O", 0.351, 0.0386, 0.7206], ["O", 0.8428, 0.357, 0.8403], ["O", 0.2719, 0.1884, 0.6054], ["O", 0.9399, 0.6758, 0.6427], ["O", 0.1827, 0.327, 0.5374], ["O", 0.5657, 0.3877, 0.7353], ["Si", 0.077, 0.3618, 0.879], ["O", 0.5328, 0.8594, 0.5868], ["O", 0.6679, 0.6276, 0.7371], ["O", 0.7288, 0.8042, 0.8919], ["O", 0.3542, 0.8021, 0.7101], ["Sc", 0.073, 0.6321, 0.9053], ["Si", 0.2023, 0.4162, 0.575], ["O", 0.9979, 0.4715, 0.8979], ["Sc", 0.8109, 0.5444, 0.5088], ["Si", 0.7403, 0.449, 0.8225], ["Sc", 0.3338, 0.2795, 0.9305], ["O", 0.8123, 0.5672, 0.7982], ["O", 0.4949, 0.7147, 0.7743], ["O", 0.5216, 0.0486, 0.4921], ["Sc", 0.0015, 0.5299, 0.6097], ["O", 0.1342, 0.0645, 0.8904], ["Sc", 0.8208, 0.4078, 0.9087], ["O", 0.9019, 0.0758, 0.7349], ["O", 0.2614, 0.679, 0.7827], ["O", 0.4305, 0.9878, 0.795], ["O", 0.9497, 0.2171, 0.66], ["O", 0.5326, 0.6855, 0.6483], ["Sc", 0.8294, 0.1638, 0.8559], ["Si", 0.1082, 0.3818, 0.7174], ["O", 0.117, 0.0507, 0.6507], ["O", 0.5622, 0.4363, 0.6101], ["O", 0.9861, 0.566, 0.4827], ["O", 0.9862, 0.8052, 0.549], ["O", 0.7472, 0.5314, 0.8667], ["O", 0.5357, 0.7884, 0.9357], ["Sc", 0.2212, 0.1546, 0.5353], ["O", 0.8655, 0.414, 0.6236], ["Sc", 0.3893, 0.8091, 0.8111], ["Sc", 0.5022, 0.0103, 0.5562], ["O", 0.5438, 0.9072, 0.6971], ["O", 0.21, 0.4696, 0.7329], ["Sc", 0.1111, 0.7373, 0.8167], ["O", 0.8817, 0.5742, 0.5661], ["Sc", 0.048, 0.1517, 0.7617], ["O", 0.1824, 0.2655, 0.7036], ["O", 0.8509, 0.3997, 0.4586], ["O", 0.1052, 0.0291, 0.5582], ["Sc", 0.0024, 0.7514, 0.4917], ["Sc", 0.9397, 0.0124, 0.6635], ["Sc", 0.8726, 0.948, 0.7885], ["O", 0.0994, 0.378, 0.8298], ["O", 0.1124, 0.3792, 0.6123], ["O", 0.7737, 0.381, 0.7728], ["O", 0.8885, 0.6546, 0.7236], ["O", 0.9866, 0.2492, 0.8888], ["O", 0.0106, 0.4294, 0.6836], ["O", 0.4385, 0.2565, 0.8769], ["O", 0.3225, 0.4263, 0.9648], ["O", 0.485, 0.277, 0.5493], ["O", 0.1543, 0.5565, 0.5705], ["Sc", 0.7248, 0.4972, 0.5959], ["Sc", 0.6126, 0.0033, 0.8212], ["O", 0.2878, 0.1266, 0.957], ["O", 0.5312, 0.825, 0.8507], ["Si", 0.5908, 0.8536, 0.8956], ["O", 0.2824, 0.6146, 0.6474], ["O", 0.1246, 0.108, 0.4616], ["O", 0.7399, 0.2497, 0.9024], ["O", 0.1392, 0.6133, 0.9707], ["O", 0.6659, 0.2349, 0.4722], ["O", 0.1972, 0.3382, 0.9004], ["Sc", 0.501, 0.2433, 0.4919], ["O", 0.1039, 0.6983, 0.7003], ["O", 0.0024, 0.7717, 0.944], ["O", 0.9105, 0.0486, 0.9036], ["O", 0.746, 0.5181, 0.949], ["O", 0.5984, 0.4403, 0.8182], ["Sc", 0.4419, 0.2593, 0.6116], ["O", 0.2368, 0.8593, 0.8373], ["O", 0.5911, 0.9974, 0.8934], ["O", 0.5062, 0.2657, 0.9522], ["O", 0.7978, 0.7762, 0.7893], ["O", 0.3415, 0.4301, 0.5878], ["O", 0.6849, 0.1959, 0.7352], ["O", 0.9765, 0.116, 0.8129], ["O", 0.7781, 0.3649, 0.6934], ["O", 0.1777, 0.8383, 0.5937], ["O", 0.6219, 0.1732, 0.8333], ["Sc", 0.8768, 0.8788, 0.9181], ["Sc", 0.4866, 0.295, 0.8215], ["Si", 0.7901, 0.6625, 0.7588], ["Si", 0.3507, 0.0808, 0.7685], ["Si", 0.7552, 0.0761, 0.7264], ["O", 0.0223, 0.3266, 0.7528], ["O", 0.1852, 0.6149, 0.8607], ["O", 0.953, 0.9253, 0.6093], ["O", 0.7518, 0.0499, 0.6775], ["Sc", 0.6177, 0.9727, 0.6433], ["O", 0.4463, 0.6446, 0.5756], ["Sc", 0.3802, 0.3591, 0.7273], ["O", 0.8111, 0.7177, 0.4883], ["O", 0.6814, 0.6716, 0.5866], ["Si", 0.6978, 0.3364, 0.734]]}, "structure_after_r2scan": {"lattice_angstrom": [[11.361, 0.0, 0.0], [0.0, 11.361, 0.0], [0.0, 0.0, 32.461]], "sites_fractional": [["Ge", 0.0153, 0.0071, 0.4329], ["Ge", 0.2256, 0.2075, 0.4354], ["Ge", 0.9621, 0.4791, 0.438], ["Ge", 0.2568, 0.7757, 0.4378], ["Ge", 0.4695, 0.9784, 0.4462], ["Ge", 0.749, 0.2764, 0.4355], ["Ge", 0.5148, 0.5037, 0.4391], ["Ge", 0.728, 0.7142, 0.4387], ["Ge", 0.1191, 0.3694, 0.3996], ["Ge", 0.3751, 0.1128, 0.3932], ["Ge", 0.1321, 0.881, 0.3889], ["Ge", 0.3726, 0.6267, 0.3996], ["Ge", 0.6195, 0.3787, 0.3893], ["Ge", 0.8718, 0.131, 0.3975], ["Ge", 0.619, 0.8737, 0.4019], ["Ge", 0.8704, 0.6221, 0.3907], ["Ge", 0.9977, 0.2495, 0.3513], ["Ge", 0.2536, 0.0005, 0.3462], ["Ge", 0.0007, 0.7506, 0.3495], ["Ge", 0.2488, 0.4991, 0.3539], ["Ge", 0.4962, 0.2464, 0.3495], ["Ge", 0.7475, 0.9989, 0.3539], ["Ge", 0.4985, 0.7491, 0.353], ["Ge", 0.7474, 0.5, 0.3471], ["Ge", 0.125, 0.125, 0.3062], ["Ge", 0.375, 0.375, 0.3062], ["Ge", 0.125, 0.625, 0.3062], ["Ge", 0.375, 0.875, 0.3062], ["Ge", 0.625, 0.125, 0.3062], ["Ge", 0.875, 0.375, 0.3062], ["Ge", 0.625, 0.625, 0.3062], ["Ge", 0.875, 0.875, 0.3062], ["Ge", 0.0, 0.0, 0.2625], ["Ge", 0.25, 0.25, 0.2625], ["Ge", 0.0, 0.5, 0.2625], ["Ge", 0.25, 0.75, 0.2625], ["Ge", 0.5, 0.0, 0.2625], ["Ge", 0.75, 0.25, 0.2625], ["Ge", 0.5, 0.5, 0.2625], ["Ge", 0.75, 0.75, 0.2625], ["Ge", 0.125, 0.375, 0.2187], ["Ge", 0.375, 0.125, 0.2187], ["Ge", 0.125, 0.875, 0.2187], ["Ge", 0.375, 0.625, 0.2187], ["Ge", 0.625, 0.375, 0.2187], ["Ge", 0.875, 0.125, 0.2187], ["Ge", 0.625, 0.875, 0.2187], ["Ge", 0.875, 0.625, 0.2187], ["Ge", 0.0, 0.25, 0.175], ["Ge", 0.25, 0.0, 0.175], ["Ge", 0.0, 0.75, 0.175], ["Ge", 0.25, 0.5, 0.175], ["Ge", 0.5, 0.25, 0.175], ["Ge", 0.75, 0.0, 0.175], ["Ge", 0.5, 0.75, 0.175], ["Ge", 0.75, 0.5, 0.175], ["Ge", 0.125, 0.125, 0.1312], ["Ge", 0.375, 0.375, 0.1312], ["Ge", 0.125, 0.625, 0.1312], ["Ge", 0.375, 0.875, 0.1312], ["Ge", 0.625, 0.125, 0.1312], ["Ge", 0.875, 0.375, 0.1312], ["Ge", 0.625, 0.625, 0.1312], ["Ge", 0.875, 0.875, 0.1312], ["Ge", 0.0033, 0.9962, 0.087], ["Ge", 0.251, 0.252, 0.0871], ["Ge", 0.0021, 0.4972, 0.0871], ["Ge", 0.252, 0.7564, 0.0846], ["Ge", 0.5036, 0.9949, 0.0899], ["Ge", 0.7476, 0.2522, 0.0892], ["Ge", 0.4984, 0.5057, 0.0837], ["Ge", 0.7516, 0.7449, 0.085], ["Ge", 0.1243, 0.3728, 0.0415], ["Ge", 0.39, 0.1297, 0.049], ["Ge", 0.1352, 0.8893, 0.0383], ["Ge", 0.3774, 0.6397, 0.0368], ["Ge", 0.6309, 0.376, 0.0427], ["Ge", 0.8729, 0.1241, 0.0485], ["Ge", 0.619, 0.8708, 0.0432], ["Ge", 0.8856, 0.6223, 0.0406], ["Ge", 0.9784, 0.2519, 0.0019], ["Ge", 0.2788, 0.0216, 0.9996], ["Ge", 0.036, 0.7293, 0.9979], ["Ge", 0.2396, 0.5124, 0.9997], ["Ge", 0.5363, 0.2202, 0.0025], ["Ge", 0.7388, 0.0097, 0.0071], ["Ge", 0.4741, 0.8, 0.9889], ["Ge", 0.781, 0.4714, 0.9998], ["O", 0.9369, 0.7302, 0.8712], ["O", 0.6405, 0.1135, 0.9849], ["O", 0.3646, 0.2157, 0.7696], ["Sc", 0.7782, 0.6861, 0.8514], ["Sc", 0.228, 0.6526, 0.7164], ["O", 0.4639, 0.4283, 0.4836], ["Sc", 0.1102, 0.0113, 0.8345], ["Sc", 0.4752, 0.4548, 0.5508], ["O", 0.8986, 0.8616, 0.6936], ["Sc", 0.8287, 0.7693, 0.5949], ["O", 0.309, 0.0458, 0.5546], ["Si", 0.8601, 0.3441, 0.6684], ["O", 0.3274, 0.9317, 0.6458], ["O", 0.3794, 0.3486, 0.6689], ["Sc", 0.5566, 0.1771, 0.8999], ["Si", 0.939, 0.7261, 0.6903], ["O", 0.362, 0.8731, 0.4617], ["O", 0.9987, 0.894, 0.8053], ["Sc", 0.2447, 0.6687, 0.5925], ["O", 0.6385, 0.5905, 0.4576], ["O", 0.6533, 0.474, 0.5394], ["O", 0.3623, 0.9034, 0.9783], ["O", 0.668, 0.9753, 0.7611], ["Sc", 0.9424, 0.4357, 0.8028], ["O", 0.4013, 0.5627, 0.7147], ["Si", 0.3682, 0.9238, 0.6923], ["O", 0.0284, 0.5789, 0.7966], ["O", 0.18, 0.0788, 0.7796], ["Sc", 0.0971, 0.2177, 0.6483], ["Sc", 0.1965, 0.5248, 0.8125], ["Si", 0.0223, 0.1291, 0.914], ["O", 0.7999, 0.9273, 0.9676], ["O", 0.7431, 0.9057, 0.6184], ["O", 0.8784, 0.3549, 0.9781], ["Sc", 0.5025, 0.7295, 0.7144], ["Sc", 0.491, 0.5414, 0.7734], ["O", 0.5141, 0.1027, 0.6089], ["O", 0.3083, 0.2149, 0.4813], ["Si", 0.0441, 0.8866, 0.5707], ["O", 0.755, 0.0122, 0.8353], ["O", 0.3497, 0.4429, 0.7929], ["O", 0.02, 0.1486, 0.9633], ["Si", 0.5255, 0.7229, 0.6023], ["O", 0.1618, 0.7303, 0.4764], ["Sc", 0.2155, 0.0096, 0.6109], ["Sc", 0.4084, 0.5189, 0.6503], ["O", 0.9537, 0.9008, 0.4641], ["O", 0.3281, 0.0409, 0.7174], ["O", 0.8192, 0.354, 0.8424], ["O", 0.25, 0.1849, 0.6177], ["O", 0.9085, 0.6696, 0.6435], ["O", 0.1543, 0.3088, 0.5406], ["O", 0.5332, 0.3854, 0.7382], ["Si", 0.0556, 0.3693, 0.8858], ["O", 0.5127, 0.8623, 0.5913], ["O", 0.6405, 0.6264, 0.7394], ["O", 0.709, 0.8087, 0.8903], ["O", 0.3292, 0.8034, 0.7156], ["Sc", 0.0528, 0.6341, 0.9087], ["Si", 0.174, 0.4054, 0.5761], ["O", 0.9677, 0.4784, 0.8994], ["Sc", 0.7902, 0.5419, 0.5082], ["Si", 0.7119, 0.4411, 0.8231], ["Sc", 0.3128, 0.2824, 0.9339], ["O", 0.7868, 0.5586, 0.799], ["O", 0.4688, 0.7137, 0.7776], ["O", 0.5026, 0.0461, 0.4946], ["Sc", 0.973, 0.5238, 0.6104], ["O", 0.1372, 0.0936, 0.889], ["Sc", 0.7958, 0.4031, 0.9093], ["O", 0.8628, 0.075, 0.7415], ["O", 0.2306, 0.6843, 0.7843], ["O", 0.3988, 0.9887, 0.793], ["O", 0.9097, 0.2133, 0.662], ["O", 0.5073, 0.6849, 0.6508], ["Sc", 0.8249, 0.1621, 0.8569], ["Si", 0.0753, 0.3807, 0.7195], ["O", 0.0724, 0.0491, 0.6473], ["O", 0.5365, 0.4425, 0.6112], ["O", 0.9704, 0.5576, 0.4846], ["O", 0.9663, 0.792, 0.545], ["O", 0.7201, 0.5251, 0.8679], ["O", 0.5237, 0.7878, 0.9369], ["Sc", 0.1863, 0.1418, 0.5255], ["O", 0.8329, 0.4139, 0.6258], ["Sc", 0.3586, 0.8133, 0.8109], ["Sc", 0.4715, 0.0117, 0.5577], ["O", 0.5124, 0.9047, 0.6922], ["O", 0.1799, 0.4696, 0.7313], ["Sc", 0.0838, 0.7444, 0.8195], ["O", 0.8557, 0.574, 0.567], ["Sc", 0.0186, 0.1527, 0.7596], ["O", 0.1405, 0.257, 0.7077], ["O", 0.838, 0.3935, 0.4595], ["O", 0.0784, 0.0172, 0.5545], ["Sc", 0.989, 0.7426, 0.4878], ["Sc", 0.8918, 0.9955, 0.6549], ["Sc", 0.8393, 0.9416, 0.7886], ["O", 0.0866, 0.3829, 0.8373], ["O", 0.083, 0.3731, 0.6139], ["O", 0.7381, 0.3681, 0.7763], ["O", 0.8629, 0.6519, 0.7251], ["O", 0.9665, 0.2541, 0.8939], ["O", 0.9764, 0.4239, 0.6857], ["O", 0.4027, 0.2689, 0.8792], ["O", 0.3292, 0.4307, 0.9684], ["O", 0.4683, 0.276, 0.5507], ["O", 0.1268, 0.5455, 0.571], ["Sc", 0.6984, 0.5029, 0.5968], ["Sc", 0.579, 0.0048, 0.8197], ["O", 0.2632, 0.1332, 0.964], ["O", 0.5039, 0.8354, 0.8519], ["Si", 0.571, 0.8581, 0.896], ["O", 0.2576, 0.6144, 0.6484], ["O", 0.1176, 0.1079, 0.4611], ["O", 0.7183, 0.2424, 0.9014], ["O", 0.1305, 0.6131, 0.9734], ["O", 0.6522, 0.2315, 0.4731], ["O", 0.163, 0.3579, 0.9156], ["Sc", 0.4868, 0.2406, 0.493], ["O", 0.0741, 0.7049, 0.7007], ["O", 0.9888, 0.7717, 0.9478], ["O", 0.9189, 0.0375, 0.8986], ["O", 0.7326, 0.5141, 0.9517], ["O", 0.5687, 0.4384, 0.8207], ["Sc", 0.4097, 0.2581, 0.6135], ["O", 0.2077, 0.8664, 0.8384], ["O", 0.5712, 0.001, 0.8967], ["O", 0.4871, 0.2512, 0.953], ["O", 0.7736, 0.7687, 0.7919], ["O", 0.3137, 0.4234, 0.588], ["O", 0.646, 0.1888, 0.7371], ["O", 0.966, 0.1316, 0.8151], ["O", 0.7438, 0.3614, 0.6964], ["O", 0.1692, 0.8287, 0.5859], ["O", 0.5669, 0.1711, 0.8333], ["Sc", 0.865, 0.8736, 0.9171], ["Sc", 0.4457, 0.2992, 0.8221], ["Si", 0.7647, 0.6563, 0.7603], ["Si", 0.3195, 0.0803, 0.7655], ["Si", 0.7203, 0.0708, 0.7287], ["O", 0.9953, 0.3323, 0.7576], ["O", 0.1645, 0.6241, 0.8641], ["O", 0.9561, 0.8916, 0.6096], ["O", 0.72, 0.0463, 0.68], ["Sc", 0.5987, 0.9738, 0.641], ["O", 0.4239, 0.6452, 0.5772], ["Sc", 0.3494, 0.3621, 0.7282], ["O", 0.7977, 0.7159, 0.4878], ["O", 0.6597, 0.6805, 0.5919], ["Si", 0.6633, 0.3293, 0.7365]]}, "definitions": "The barrier for holes is the channel's valence edge less the insulator's, and that for electrons is the insulator's conduction edge less the channel's. By our own rule, the glass's valence edge passes over one filled level for every 20 anions, which in oxides usually puts it 0.2 to 0.7 eV under the highest, and with nitrogen can put it further. Its conduction edge passes over up to as many empty levels that are spread over fewer than ten atoms.", "run_times": ["r²SCAN and HSE06 on the channel's crystal in our DFT code (8 atoms): 44 s on 16 vCPUs (Intel Xeon).", "melt, quench and vibrations of the glass with PET-MAD, 6 runs (106 atoms): 912 to 1,011 s each on 4 vCPUs (Intel Xeon).", "r²SCAN relaxation of the glass in our DFT code, 6 runs (106 atoms): 208 to 504 s each on 16 vCPUs (AMD EPYC, Intel Xeon).", "levels of the glass in our DFT code, once with HSE06 and twice with dielectric-dependent PBE0, 6 runs (106 atoms): 251 to 939 s each on 16 vCPUs (AMD EPYC, Intel Xeon).", "melt and quench of the insulator on the channel with PET-MAD, 10 runs (239 atoms): 622 to 2,443 s each on 16 vCPUs (AMD EPYC, Intel Xeon).", "r²SCAN relaxation of the stack in our DFT code, 10 runs (239 atoms): 214 to 641 s each on 16 vCPUs (AMD EPYC, Intel Xeon)."]}